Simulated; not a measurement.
{"formula": "Y5ScAs6", "space_group": "C2/m", "property": "orbital make-up of the electronic states", "method": {"name": "r²SCAN, with Löwdin's projections of the states", "program": "our DFT code", "known_error": "In our tests on 61 crystals, our DFT code and VASP agreed within 0.05 eV on a centre and 1 point on a share nine times in ten, but another choice of orbitals often changes a share by 10 to 60% of itself, and typically moves a centre by 0.1 eV, or by 0.3 for an early metal's d and 0.7 for a metal's p."}, "notes": ["Our DFT code projects the states on free atoms' orbitals, made orthogonal by Löwdin's method, and our own script averages over energy, so counts and shares are approximate.", "A shell's centre is the mean energy of the middle 80% of its filled states, over all its element's atoms, and its marks are the means around their 10% and 90% points. Its count includes its share of the bonds, so a formally empty shell has one too.", "Energies are from the Fermi level, and states are counted down to −17 eV. A shell may have gaps between its marks, so its centre is a mean and needn't be a level. Weight in a distant band can pull a mark far out, and the centre too.", "Densities of states are of both spins, and are converged to about 5%, except beside narrow peaks and in dips. Those at the Fermi level are averaged over about 0.1 eV, so beside a steep edge they take in its tail.", "The rest of the states lies in shells that aren't named, such as most elements' outer s, or in no orbital, as between the atoms. Most metals' empty p shells aren't projected on, so their neighbours' counts and shares take in part of that weight.", "The d shells of Y and Sc are wide enough to take in part of the neighbours' states, so their weight in the filled states and at the Fermi level can be too high."], "structure": {"cell": {"a": 7.069, "b": 12.244, "c": 7.068, "beta": 109.49}, "sites": [["Y", "2a", 0, 0, 0], ["Y", "4g", 0, 0.3319, 0], ["Y", "4h", 0, 0.1662, 0.5], ["Sc", "2d", 0, 0.5, 0.5], ["As", "4i", 0.2565, 0, 0.7458], ["As", "8j", 0.2444, 0.3371, 0.7449]], "relaxed_in": "r²SCAN", "starting_structure": "a calculated one from the Alexandria database"}, "values": {"filled_shells": {"Y 4d": {"electrons_per_atom": 1.9, "centre_eV": null, "lower_mark_eV": null, "upper_mark_eV": -1.3}, "Sc 3d": {"electrons_per_atom": 1.7, "centre_eV": -2.2, "lower_mark_eV": null, "upper_mark_eV": -1.2}, "As 4s": {"electrons_per_atom": 1.5, "centre_eV": -10.39, "lower_mark_eV": -10.9, "upper_mark_eV": -9.8}, "As 4p": {"electrons_per_atom": 4.0, "centre_eV": -2.32, "lower_mark_eV": -3.7, "upper_mark_eV": -1.2}}, "states_at_the_fermi_level_per_eV_per_atom": 0.083, "mean_states_per_eV_per_atom_in_ranges_from_the_fermi_level": {"−1.5 to 0 eV": 0.34, "−0.3 to 0 eV": 0.072, "0 to 0.3 eV": 0.086, "0 to 1.5 eV": 0.21}, "shares_at_the_fermi_level_percent": {"Y 4d": 45, "As 4p": 43, "Sc 3d": 9, "the rest": 2}, "states_at_the_fermi_level_per_eV_per_atom_of_its_element": {"Y 4d": 0.09, "Sc 3d": 0.093, "As 4s": 0.0, "As 4p": 0.071}}, "ground_state": {"method": "r²SCAN", "program": "our DFT code", "energy_above_hull_meV_per_atom": 15, "magnetic_order": "none"}, "notes_on_the_results": {"notes": ["Part of Y 4d lies far down, among the s bands, which pull its lower mark down to −9.2 eV, and can pull its centre too, which comes out at −2.88 eV, so neither is given as a value.", "Part of Sc 3d lies far down, among the s bands, which pull its lower mark down to −6.5 eV, so that isn't given as a value.", "Within 1.5 eV of the Fermi level the density of states, per eV and atom and averaged over about 0.1 eV, is highest (0.88) at the lower end of that range. Within 1.5 eV of the Fermi level it is lowest (0.071) at −0.20 eV."]}, "run_times": {"this_property": ["Our DFT code, r²SCAN single point with density of states (12 atoms, 6×6×6 k-mesh, 1,210-point k-mesh for the density of states): 62 s on 16 vCPUs (AMD EPYC)."]}}